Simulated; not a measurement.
{"formula": "LaInO3", "space_group": "Pnma", "property": "an insulator's quasiparticle gap, as photoemission measures it", "method": {"name": "a repeat of G₀W₀, starting from the crystal as relaxed in r²SCAN", "program": "VASP 6.6.1", "settings": {"start": "r²SCAN"}, "as_run": ["G₀W₀ was repeated only on a coarser k-mesh and with the smaller bases, with no estimate of the repeat's own error. The corrections for finer meshes and for the largest basis are our DFT code's in both results, and are unchecked."], "by_quantity": ["band gap, least direct gap: G₀W₀ from r²SCAN"], "the_first_calculation_in_general": "One step of many-body perturbation theory corrects a starting functional's band edges for screened exchange and correlation. Excitons, phonons and spin–orbit coupling, which usually lower absorption edges, are left out. Started from r²SCAN it averaged 0.1 eV above 24 simple solids' measured gaps, and started from HSE06 0.3, scattering by 0.2. From r²SCAN, shallow filled d levels left gaps too narrow, by 1.4 eV in CuCl and 0.5 in ZnO, probably partly because our basis is incomplete. Our DFT code calculates the quasiparticle levels. Our own scripts extrapolate them in plane waves and k-points, interpolate the corrections onto the crystal's denser bands, and for heavy atoms may estimate spin–orbit coupling from its effect in r²SCAN."}, "notes": ["VASP repeated G₀W₀ from r²SCAN on the ground state's structure, with its own PAW files, on 2 k-points. VASP also repeated the runs that extrapolate the basis, up to a cutoff of 165 eV in the screening, on a coarse mesh. The corrections for finer meshes and higher cutoffs are our DFT code's."], "caution": "Some of these results are doubtful; see the notes after them.", "values": {"band_gap_by_G₀W₀_from_r²SCAN_in_eV": 4.69, "least_direct_gap_by_G₀W₀_from_r²SCAN_in_eV": 4.69, "excess_of_the_least_direct_gap_over_the_band_gap_by_G₀W₀_from_r²SCAN_in_eV": 0}, "structure": {"cell": {"a": 5.95, "b": 8.251, "c": 5.735}, "sites": [["La", "4c", 0.0533, 0.25, 0.4845], ["In", "4a", 0, 0, 0], ["O", "4c", 0.4552, 0.25, 0.6129], ["O", "8d", 0.1983, 0.5597, 0.696]], "relaxed_in": "r²SCAN", "starting_structure": "a measured one from the Crystallography Open Database"}, "notes_on_the_results": {"notes": ["Band gap by G₀W₀: 4.69 eV with VASP's runs in place of those of our DFT code, against 4.70 from our DFT code alone.", "G₀W₀ was repeated only on a coarser k-mesh and with the smaller bases, with no estimate of the repeat's own error. The corrections for finer meshes and for the largest basis are our DFT code's in both results, and are unchecked."]}, "run_times": {"this_calculation": ["VASP, G₀W₀@r²SCAN quasiparticle energies with their ground state, 2 runs (20 atoms, 2 k-points): 13 min (736 bands, 100 eV screening cutoff) and 13 min (784 bands, 105 eV screening cutoff) on 16 vCPUs (AMD EPYC).", "VASP, G₀W₀@r²SCAN quasiparticle energies with their ground state (20 atoms, 2 k-points, 1,440 bands, 165 eV screening cutoff): 12 min on 60 vCPUs (AMD EPYC).", "Together these used 19 vCPU-hours."]}}